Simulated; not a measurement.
{"formula": "Cs5P5Se12", "space_group": "P-4", "property": "relaxed structure and ground state", "method": {"name": "r²SCANh", "program": "dft", "in_general": "The crystal is relaxed with density functional theory in a plane-wave PAW code, using r²SCANh, a hybrid of r²SCAN with a tenth of exact exchange, with spin. DFT starts from a learned potential's guess (PET-MAD or PET-OMat) where that lies near the starting structure, and from the starting structure too where the guess goes far. A few collinear magnetic orders are tried wherever a moment survives, and the relaxation keeps the starting symmetry unless such an order lowers it. All this is at 0 K, for perfectly ordered crystals, without zero-point energy, spin–orbit coupling, a Hubbard U or long-range dispersion forces. Here r²SCAN relaxes each crystal first and searches its magnetic orders. r²SCANh then relaxes it again on a coarser k-mesh, and its energy is corrected to the usual mesh by the change that r²SCAN shows between the two. That leaves an error of about 2 meV per atom in an insulator, and up to 20 in a metal. Where both functionals give a crystal no moments and a gap of over 0.15 eV, and r²SCAN shows that the coarser mesh displaces its structure, that is corrected in the same way."}, "values": {"volume_Å3_per_atom": 34.81, "density_g_per_cm3": 3.83, "formation_energy_eV_per_atom": -0.765, "band_gap_eV": 2.36, "least_direct_gap_eV": 2.55, "magnetic_order": "none"}, "structure": {"cell": {"a": 14.174, "c": 7.624}, "sites": [["Cs", "2e", 0, 0, 0.2475], ["Cs", "4h", 0.0357, 0.3215, 0.2527], ["Cs", "4h", 0.3063, 0.3447, 0.7233], ["P", "2g", 0, 0.5, 0.7498], ["P", "4h", 0.1102, 0.7423, 0.7458], ["P", "4h", 0.1974, 0.6079, 0.7297], ["Se", "4h", 0.0343, 0.3166, 0.7455], ["Se", "4h", 0.1251, 0.5214, 0.9454], ["Se", "4h", 0.144, 0.8217, 0.512], ["Se", "4h", 0.1453, 0.8127, 0.988], ["Se", "4h", 0.1652, 0.5394, 0.4847], ["Se", "4h", 0.3418, 0.629, 0.7913]], "relaxed_in": "r²SCANh", "starting_structure": "a measured one from the Crystallography Open Database", "before_relaxation": {"space_group": "P-4", "cell": {"a": 13.968, "c": 7.546}, "sites": [["Cs", "2e", 0, 0, 0.2477], ["Cs", "4h", 0.0355, 0.324, 0.2544], ["Cs", "4h", 0.3124, 0.3453, 0.7288], ["P", "2g", 0, 0.5, 0.754], ["P", "4h", 0.1125, 0.7436, 0.7463], ["P", "4h", 0.1994, 0.6076, 0.7322], ["Se", "4h", 0.0355, 0.3129, 0.7479], ["Se", "4h", 0.1275, 0.5222, 0.9526], ["Se", "4h", 0.1473, 0.822, 0.5089], ["Se", "4h", 0.1492, 0.8144, 0.991], ["Se", "4h", 0.1651, 0.5356, 0.4867], ["Se", "4h", 0.3466, 0.6302, 0.7868]]}}, "measured": ["Measured at 292 K: a = 13.968 Å and c = 7.546 Å (Chung et al., Chemical Communications, 2007; COD 7102351). The relaxed volume is 4.0% larger. In the measured cell, the relaxed fractional coordinates put every atom within 0.10 Å of its measured place."], "notes_on_the_results": {"notes": ["Relaxed Cs₅P₅Se₁₂: space group P-4, 44 atoms in the primitive cell, 34.81 Å³ per atom, 3.83 g/cm³", "Neighbours: Cs1 has 8 Se at 3.73 to 3.90 Å, 2 Cs at 3.77 and 3.85 Å and 2 P at 3.97 Å [2 more Se at 4.51 Å]. Cs2 has 10 Se at 3.69 to 4.00 Å [1 more Se at 4.77 Å]. Cs3 has 9 Se at 3.71 to 4.09 Å [1 more Se at 4.69 Å]. P1 has 4 Se (2 at 2.34 and 2 at 2.65 Å, the nearest two 101° apart). P2 has 3 Se (2 at 2.16 and 1 at 2.21 Å), 1 P at 2.28 Å and 1 Cs at 3.97 Å. P3 has 3 Se (1 at 2.12, 1 at 2.15 and 1 at 2.29 Å) and 1 P at 2.28 Å. Se1 has 2 P at 2.21 and 2.65 Å (102° apart) and 3 Cs (1 at 3.76, 1 at 3.87 and 1 at 3.88 Å). Se2 has 2 P at 2.29 and 2.34 Å (87° apart) and 3 Cs (1 at 3.89, 1 at 3.96 and 1 at 3.97 Å). Se3 and Se4 have 1 P at 2.16 Å and 5 Cs at 3.69 to 3.96 Å. Se5 has 1 P at 2.15 Å and 4 Cs at 3.71 to 4.00 Å. Se6 has 1 P at 2.12 Å and 3 Cs (1 at 3.81, 1 at 4.03 and 1 at 4.09 Å).", "Formation energy: −0.765 eV per atom, from bcc Cs (space group Im-3m), black P (space group Cmce; measured enthalpies usually start from red P or else from white P, which lies higher) and trigonal Se (space group P3_121).", "Magnetism: no moments.", "r²SCAN had relaxed the crystal to 34.85 Å³ per atom.", "Band gap (r²SCANh): 2.36 eV, indirect, from Γ to M. The least direct gap is 2.55 eV, at M. On this structure r²SCAN's gap is 1.84 eV, and its least direct gap is 2.01 eV."]}, "run_times": {"this_calculation": ["The learned potential PET-MAD, first guess at the structure, which DFT may not use (44 atoms): 14 s on 4 vCPUs (AMD EPYC).", "r²SCAN single point, 3 runs (44 atoms): from 24 s (8 k-points, spin-polarised) to 40 s (24 k-points) on 16 vCPUs (AMD EPYC), summing to 89 s.", "r²SCAN single point (44 atoms, 4 k-points): 57 s on 4 vCPUs (Intel Xeon).", "r²SCAN relaxation (44 atoms, 8 k-points, 7 steps): 72 s on 16 vCPUs (AMD EPYC).", "r²SCANh relaxation (44 atoms, 4 k-points, 8 steps): 3.0 min on 32 vCPUs (AMD EPYC).", "r²SCAN single point with band energies, 2 runs (44 atoms, 8 k-points): 22 s (bands at 6 k-points) and 36 s (bands at 11 k-points) on 16 vCPUs (AMD EPYC).", "r²SCANh single point with band energies (44 atoms, 4 k-points, bands at 1 k-point): 53 s on 32 vCPUs (AMD EPYC).", "Together these used 3.1 vCPU-hours."]}}